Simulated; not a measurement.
{"formula": "Y6MnSi2S14", "space_group": "P3", "property": "lattice thermal conductivity", "of": {"temperature_K": 300}, "method": {"name": "the phonons' Boltzmann equation with three-phonon, four-phonon and isotope scattering but none by spins, and wave-like tunnelling between branches, on forces from r²SCAN", "program": "The DFT code, phono3py 4.13 and FourPhonon 1.3, with our own scripts for the force constants", "known_error": "In our test of r²SCAN near 300 K on 44 crystals that are bonded in three dimensions, it lay typically 13% above single crystals' measured values and 50% above polycrystals', and one in ten was off by a factor of 2. None of those was a metal or a magnet, or held hydrogen."}, "notes": ["The crystal is taken as perfectly ordered, and any mixing of its elements on one kind of site, as in a solid solution, would usually lower the conductivity, and greatly if their masses differ widely.", "The conductivity is a mean over directions, for the perfect lattice as it is at 0 K, whether or not that survives to this temperature.", "The force constants were fitted to the forces in 48 randomly displaced supercells, with Born charges found by perturbation theory with PBEsol+U, on the crystal as relaxed in that, with a U of 3.9 eV on Mn.", "The strongest bonds set the cubic forces' share, which says little of a loosely held atom.", "The carriers' medians are weighted by the heat that each mode carries, and that of the free path needn't be the product of the other two. These medians follow whichever modes still carry the heat, so more scattering can raise them.", "Branches are counted from the lowest at each wavevector.", "The phonons' mesh has 275 wavevectors, and a listed mode's share of the heat is that of all its equivalent wavevectors together. The modes nearest Γ also stand for the longer waves that the mesh misses, so their shares, and those of the lowest frequencies, depend on the mesh.", "Tunnelling between branches is in the conductivity, and is left out of the shares of the heat and of the medians.", "An element's sites are numbered in the order in which the structure lists them.", "The heat capacity and the diffusivity too are the vibrations' alone.", "Wavevectors q are in the reciprocal axes of the conventional cell.", "The remaining notes are on the crystal's structure and ground state.", "r²SCAN can choose the wrong magnetic order, or give one to a crystal that really has none."], "caution": "The crystal's structure or ground state is in some doubt; see the notes after the results.", "structure": {"cell": {"a": 9.864, "c": 5.675}, "sites": [["Y", "3d", 0.1296, 0.3573, 0], ["Y", "3d", 0.3586, 0.229, 0.5053], ["Mn", "1a", 0, 0, 0.2815], ["Si", "1b", "1/3", "2/3", 0.4115], ["Si", "1c", "2/3", "1/3", 0.9192], ["S", "1b", "1/3", "2/3", 0.7812], ["S", "1c", "2/3", "1/3", 0.2883], ["S", "3d", 0.0909, 0.2503, 0.527], ["S", "3d", 0.1066, 0.5841, 0.2637], ["S", "3d", 0.2498, 0.1569, 0.0433], ["S", "3d", 0.5222, 0.1069, 0.77]], "relaxed_in": "r²SCAN", "starting_structure": "a calculated one from the Materials Project"}, "values": {"conductivity_W_per_m_K": 1.9, "conductivity_by_axis_W_per_m_K": {"a": 1.9, "b": 1.9, "c": 2.0}, "isotopically_pure_conductivity_W_per_m_K": 1.9, "conductivity_in_100_nm_grains_W_per_m_K": 1.4, "conductivity_by_axis_within_one_100_nm_grain_W_per_m_K": {"a": 1.3, "b": 1.3, "c": 1.5}, "frequency_below_which_heat_is_carried_in_100_nm_grains_cm-1": {"50%": 51, "90%": 119}, "percent_of_heat_by_the_lowest_three_branches_in_100_nm_grains": 74, "lattice_thermal_diffusivity_mm2_per_s": 1.1, "isochoric_heat_capacity_MJ_per_m3_K": 1.77, "heat_carriers": {"median_free_path_nm": 45, "median_speed_km_per_s": 3.1, "median_lifetime_ps": 9.8, "percent_of_heat_capacity_that_carries_half_the_heat": 0.35}, "frequency_below_which_heat_is_carried_cm-1": {"50%": 44, "90%": 92}, "percent_of_heat_by_frequency_cm-1": {"0 to 40": 35, "40 to 60": 40, "60 to 80": 10, "80 to 100": 5, "100 to 120": 2, "120 to 140": 1, "140 to 160": 2, "over 160": 4}, "percent_of_heat_by_branch": {"1": 26, "2": 29, "3": 27, "4": 4, "5": 3, "6": 2, "7 to 69": 10}, "modes_that_carry_the_most_heat": [{"branch": 3, "at": "q = (1/5, 0, 0)", "equivalent_wavevectors": 6, "frequency_cm-1": 44, "speed_km_per_s": 5.3, "lifetime_ps": 14, "percent_of_heat": 9.5}, {"branch": 1, "at": "q = (1/5, 0, 0)", "equivalent_wavevectors": 6, "frequency_cm-1": 25, "speed_km_per_s": 3.1, "lifetime_ps": 26, "percent_of_heat": 5.8}, {"branch": 2, "at": "q = (1/5, 0, 0)", "equivalent_wavevectors": 6, "frequency_cm-1": 27, "speed_km_per_s": 3.3, "lifetime_ps": 21, "percent_of_heat": 5.3}, {"branch": 3, "at": "q = (1/5, 0, 1/11)", "equivalent_wavevectors": 6, "frequency_cm-1": 55, "speed_km_per_s": 5.4, "lifetime_ps": 9.2, "percent_of_heat": 4.8}, {"branch": 3, "at": "q = (0, 1/5, 1/11)", "equivalent_wavevectors": 6, "frequency_cm-1": 54, "speed_km_per_s": 5.3, "lifetime_ps": 8.7, "percent_of_heat": 4.5}, {"branch": 3, "at": "q = (0, 0, 1/11)", "equivalent_wavevectors": 2, "frequency_cm-1": 28, "speed_km_per_s": 5.1, "lifetime_ps": 34, "percent_of_heat": 4.5}, {"branch": 2, "at": "q = (0, 1/5, 1/11)", "equivalent_wavevectors": 6, "frequency_cm-1": 32, "speed_km_per_s": 3.2, "lifetime_ps": 18, "percent_of_heat": 3.5}, {"branch": 2, "at": "q = (1/5, 0, 1/11)", "equivalent_wavevectors": 6, "frequency_cm-1": 30, "speed_km_per_s": 3.1, "lifetime_ps": 17, "percent_of_heat": 2.9}], "heat_capacity_weighted_anharmonic_linewidth_percent_of_frequency": 2.0, "cubic_forces_at_classical_thermal_displacements_percent_of_harmonic": 16, "four_phonon_percent_of_heat_carrying_phonons_scattering": 7, "tunnelling_percent_of_conductivity": 14}, "ground_state": {"method": "r²SCAN", "program": "dft", "energy_above_hull_meV_per_atom": 0, "magnetic_order": "antiferromagnetic"}, "notes_on_the_results": {"notes": ["The forces are those of the antiferromagnetic state that was calculated, at 0 K. Its spins then have less symmetry than the crystal, so the fit averages the force constants over their domains, and misses the harmonic forces by 0.4%. Heat that the spins carry is left out, and so is their scattering of phonons. That scattering would lower the lattice's part, above all where the spins are disordered. In our test at 300 K, MnF₂, MnO and MnTe, and NiO and Fe₂O₃ with a U, came out at 0.7 to 1.4 times their measured conductivities, but Cr₂O₃ at 3.4 times.", "The conductivity would be 7% higher without four-phonon scattering, and unchanged in the relaxation-time approximation.", "Our own correction for the longest sound waves, which phono3py's mesh samples poorly, gives 17% of the conductivity.", "The grains' walls are taken to scatter every phonon. The conductivity in grains includes 0.27 W/(m K) of tunnelling, which was calculated again with the walls' scattering added to the modes' widths. The values by axis within one grain include tunnelling.", "Tunnelling isn't calculated again for the mean values without four-phonon scattering and with one isotope of each element, but is held at 0.27 W/(m K).", "By the fitted force constants, the lowest optical mode at Γ is 63 cm⁻¹, moving the atoms mostly perpendicular to c, with 74% of its kinetic energy on Y (38% on Y1 and 37% on Y2) and 24% on S; and the lowest mode of the waves that double the cell, at M, is 55 cm⁻¹, moving the atoms mostly perpendicular to c, with 59% of its kinetic energy on Y (35% on Y2 and 24% on Y1) and 31% on S. A mode can be low because its atoms are heavy, so these shares needn't show which atom is held most loosely.", "A separate calculation of its harmonic spectrum, by frozen waves, found no imaginary mode at its own wavevectors.", "The remaining notes are on the crystal's structure and ground state.", "Without a U, the gap in r²SCAN of a compound with moments on an open d shell can be several times too narrow."]}, "run_times": {"this_property": ["Drawing of randomly displaced supercells: 5 s on 4 vCPUs (AMD EPYC).", "r²SCAN single point, 52 runs (spin-polarised): from 32 s (138 atoms, 2 k-points) to 7.8 min (230 atoms, 2×2×2 k-mesh) on 16 vCPUs, summing to 87 min.", "PBEsol+U single point, 2 runs (46 atoms, spin-polarised): 18 s (12 k-points) and 46 s (48 k-points) on 16 vCPUs (AMD EPYC).", "PBEsol+U relaxation (46 atoms, 12 k-points, spin-polarised, 7 steps): 46 s on 16 vCPUs (AMD EPYC).", "PBEsol+U single point with band energies, 3 runs (46 atoms, 48 k-points, spin-polarised): from 95 s (bands at 15 k-points) to 2.8 min (bands at 82 k-points) on 16 vCPUs (AMD EPYC), summing to 6.2 min.", "PBEsol+U DFPT permittivity and Born charges with their ground state (46 atoms, 3×3×3 k-mesh, further k-points of its own for the field's response, spin-polarised): 8.1 min on 16 vCPUs (Intel Xeon).", "phono3py and FourPhonon, phonon Boltzmann transport with three-phonon scattering and randomly sampled four-phonon processes, after a fit of force constants to given forces (23 atoms, 275 three-phonon q-points): 8.9 min on 16 vCPUs (AMD EPYC).", "Together these used 30 vCPU-hours."]}}